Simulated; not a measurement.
{"formula": "Ti3Ni2Cu", "space_group": "Cmmm", "property": "Bader charges", "method": {"name": "r²SCAN, with Bader's analysis of the density", "program": "our DFT code", "known_error": "In our tests on over 100 crystals, our DFT code's and VASP's mean charges of an element differed by 0.01 e in the median, and by about 0.3 e at most, in perchlorates, where our DFT code's match a calculation with all the electrons."}, "notes": ["Sites are numbered by element in the order of the structure's list, and are given only where an element's atoms differ by 0.05 e or more.", "A Bader charge is not an oxidation state: in a salt it's usually smaller, and in an alloy it also counts how the atoms share the space.", "Our own script averages the atoms' charges, and gives any maximum of the density on a bond between two like atoms of a non-metal or metalloid to those atoms.", "Electrons between the atoms, as in an electride, count as an atom's unless the density has a maximum there.", "The remaining notes are on the crystal's structure and ground state.", "r²SCAN can give a metal moments that are too large, or that the real one lacks, and can choose the wrong order."], "caution": "The crystal's structure or ground state is in some doubt; see the notes after the results.", "values": {"mean_charges_e": {"Ti": 1.27, "Ni": -1.38, "Cu": -1.04}, "charges_of_unlike_sites_e": {"Ti1": 1.34, "Ti2": 1.23}, "mean_basin_volumes_Å3": {"Ti": 10.6, "Ni": 17.2, "Cu": 16.2}}, "structure": {"cell": {"a": 4.226, "b": 12.886, "c": 3.025}, "sites": [["Ti", "2a", 0, 0, 0], ["Ti", "4i", 0, 0.3255, 0], ["Ni", "4j", 0, 0.1503, 0.5], ["Cu", "2c", 0.5, 0, 0.5]], "relaxed_in": "r²SCAN", "starting_structure": "a calculated one from the Alexandria database"}, "ground_state": {"method": "r²SCAN", "program": "our DFT code", "energy_above_hull_meV_per_atom": 74, "magnetic_order": "antiferromagnetic", "kind_of_order_is_decided_in_this_method": false}, "notes_on_the_results": {"notes": ["The remaining notes are on the crystal's structure and ground state.", "The magnetic order is undecided, since the lowest states are too close to rank with confidence."]}, "run_times": {"this_property": ["Our DFT code, r²SCAN single point with Bader charges (12 atoms, 540 k-points, spin-polarised): 37 s on 16 vCPUs (AMD EPYC)."]}}